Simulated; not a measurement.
{"formula": "CaGd4O7", "space_group": "P-1", "property": "pair of antisites", "of": {"defect": "Ca and Gd on each other's sites", "charge": 0}, "method": {"name": "r²SCAN supercell, relaxed in a fixed cell", "program": "dft", "known_error": "It wasn't checked against measurement; in our tests larger cells changed it by up to 0.52 eV, and may change it by more where the two atoms aren't neighbours or leave their sites."}, "notes": ["Two nearby atoms of unlike elements, from among Ca and Gd, were exchanged in a ferrimagnetic supercell of 96 atoms that repeats every 11.6 Å, and all atoms were relaxed in the fixed cell.", "Only the neutral defect was calculated, though in a crystal with a gap a charged one may cost less.", "An element's sites are numbered in the order in which the structure lists them.", "The remaining notes are on the crystal's structure and ground state.", "The gap in r²SCAN is typically 20 to 30% too narrow, by our tests.", "r²SCAN can choose the wrong magnetic order, or give one to a crystal that really has none."], "caution": "The crystal's structure or ground state is in some doubt; see the notes after the results.", "structure": {"cell": {"a": 7.196, "b": 9.155, "c": 11.588, "alpha": 72.28, "beta": 80.93, "gamma": 89.94}, "sites": [["Ca", "2i", 0.1108, 0.3251, 0.0625], ["Ca", "2i", 0.2894, 0.068, 0.3404], ["Gd", "2i", 0.0195, 0.7168, 0.4281], ["Gd", "2i", 0.0924, 0.8681, 0.1245], ["Gd", "2i", 0.1875, 0.504, 0.7394], ["Gd", "2i", 0.2109, 0.9357, 0.6552], ["Gd", "2i", 0.3086, 0.4917, 0.2628], ["Gd", "2i", 0.3905, 0.6738, 0.9382], ["Gd", "2i", 0.4055, 0.1326, 0.8735], ["Gd", "2i", 0.4835, 0.2844, 0.571], ["O", "2i", 0.0268, 0.4744, 0.3858], ["O", "2i", 0.0496, 0.9735, 0.2837], ["O", "2i", 0.1075, 0.5863, 0.101], ["O", "2i", 0.1271, 0.1164, 0.9984], ["O", "2i", 0.1771, 0.7107, 0.8104], ["O", "2i", 0.194, 0.2641, 0.73], ["O", "2i", 0.2474, 0.8178, 0.5074], ["O", "2i", 0.2509, 0.1795, 0.4972], ["O", "2i", 0.3088, 0.7356, 0.2727], ["O", "2i", 0.3344, 0.2919, 0.1873], ["O", "2i", 0.3775, 0.8814, 0.9992], ["O", "2i", 0.4061, 0.4203, 0.9021], ["O", "2i", 0.4408, 0.0237, 0.7175], ["O", "2i", 0.4689, 0.5253, 0.6148]], "relaxed_in": "r²SCAN", "starting_structure": "a calculated one from the Materials Project"}, "values": {"energy_to_exchange_two_nearby_atoms_eV": 0.05}, "ground_state": {"method": "r²SCAN", "program": "dft", "energy_above_hull_meV_per_atom": 38, "magnetic_order": "ferrimagnetic", "kind_of_order_is_decided_in_this_method": false}, "notes_on_the_results": {"notes": ["The cheapest pair is Ca2–Gd6 (3.79 Å), whose exchange takes 0.05 eV.", "The mean distance to the atoms that were nearest to each site goes from 2.24 to 2.20 Å with Gd on Ca2's site (4 O) and from 2.29 to 2.35 Å with Ca on Gd6's site (4 O, which end at 2.24 to 2.57 Å).", "The exchanged atoms' moments: Gd +6.8 μB, against +6.8 on its own site. Each is counted in a sphere whose size follows the atom's shortest bond, so part of a change can come from that. The crystal's gap in r²SCAN is 4.09 eV, and the swap leaves no level deep in it, and no free electrons or holes.", "A learned potential (PET-OMat) gave DFT its first guesses, and found no other low minimum by pushing the atoms around this pair, leaving aside any in which it goes back. Also relaxed: Ca1–Gd6 (3.59 Å), at the same energy; another Ca2–Gd6 (3.79 Å), at the same energy; another Ca1–Gd6 (3.59 Å), at the same energy; Ca1–Gd6 (3.61 Å), 0.02 eV higher; another Ca1–Gd6 (3.61 Å), 0.02 eV higher; Ca1–Gd6 (3.55 Å), 0.08 eV higher; Ca1–Gd3 (3.60 Å), 0.08 eV higher; another Ca1–Gd6 (3.55 Å), 0.08 eV higher; another Ca1–Gd3 (3.60 Å), 0.08 eV higher; Ca2–Gd6 (6.02 Å), 0.08 eV higher; another Ca2–Gd6 (6.02 Å), 0.08 eV higher; a third Ca2–Gd6 (6.02 Å), 0.08 eV higher; and 85 more.", "The remaining notes are on the crystal's structure and ground state.", "The magnetic order is undecided, since the lowest states are too close to rank with confidence."]}, "run_times": {"this_property": ["The learned potential PET-OMat, relaxations of a supercell with an antisite pair (96 atoms, 98 defect positions): 4.7 min on 16 vCPUs (AMD EPYC).", "r²SCAN relaxation in a fixed cell, 89 runs (96 atoms, 8 k-points, spin-polarised): from 2.0 min to 3.3 min (both of those: 5 steps) on 16 vCPUs (AMD EPYC), summing to 3.8 h.", "r²SCAN single point, 116 runs (spin-polarised): from 46 s (48 atoms, 16 k-points) to 3.0 min (96 atoms, 12 k-points) on 16 vCPUs (AMD EPYC), summing to 3.6 h.", "Together these used 119 vCPU-hours.", "Its runs, timed or not, include those on the perfect crystal."]}}